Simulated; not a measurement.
{"formula": "BaAuZn", "space_group": "P6_3/mmc", "property": "orbital make-up of the electronic states", "method": {"name": "r²SCAN, with Löwdin's projections of the states", "program": "our DFT code", "known_error": "In our tests on 61 crystals, our DFT code and VASP agreed within 0.05 eV on a centre and 1 point on a share nine times in ten, but another choice of orbitals often changes a share by 10 to 60% of itself, and typically moves a centre by 0.1 eV, or by 0.3 for an early metal's d and 0.7 for a metal's p."}, "notes": ["Our DFT code projects the states on free atoms' orbitals, made orthogonal by Löwdin's method, and our own script averages over energy, so counts and shares are approximate.", "A shell's centre is the mean energy of the middle 80% of its filled states, over all its element's atoms, and its marks are the means around their 10% and 90% points. Its count includes its share of the bonds, so a formally empty shell has one too.", "In our tests against measurement (in arXiv:1505.05245 and arXiv:2007.11150), r²SCAN put the d states of Zn and Cd 1.6 to 3.2 eV too high.", "Energies are from the Fermi level, and states are counted down to −12 eV, or −17 for Ba 5p and Zn 3d. A shell may have gaps between its marks, so its centre is a mean and needn't be a level. Weight in a distant band can pull a mark far out, and the centre too.", "Densities of states are of both spins, and are converged to about 5%, except beside narrow peaks and in dips. Those at the Fermi level are averaged over about 0.1 eV, so beside a steep edge they take in its tail.", "The empty d shell of Ba is projected on for the shares, and not for the counts.", "The d shell of Ba is wide enough to take in part of the neighbours' states, so its weight at the Fermi level can be too high.", "These states are calculated without spin–orbit coupling, which would split Au 5d and Ba 5p."], "caution": "Some of these results are doubtful; see the notes after them.", "structure": {"cell": {"a": 4.631, "c": 9.002}, "sites": [["Ba", "2a", 0, 0, 0], ["Au", "2c", "1/3", "2/3", 0.25], ["Zn", "2d", "1/3", "2/3", 0.75]], "relaxed_in": "r²SCAN", "starting_structure": "a calculated one, made by putting other elements into a structure from the Materials Project or the Crystallography Open Database and relaxing it with the learned potential PET-OMat"}, "values": {"filled_shells": {"Ba 5p": {"electrons_per_atom": 6.0, "centre_eV": -14.0, "lower_mark_eV": -14.2, "upper_mark_eV": -13.9}, "Au 5d": {"electrons_per_atom": 9.8, "centre_eV": -4.68, "lower_mark_eV": -5.5, "upper_mark_eV": -4.3}, "Zn 3d": {"electrons_per_atom": 10.0, "centre_eV": -7.57, "lower_mark_eV": -7.7, "upper_mark_eV": -7.4}}, "states_at_the_fermi_level_per_eV_per_atom": 0.71, "mean_states_per_eV_per_atom_in_ranges_from_the_fermi_level": {"−1.5 to 0 eV": 0.35, "−0.3 to 0 eV": 0.68, "0 to 0.3 eV": 0.6, "0 to 1.5 eV": 0.82}, "shares_at_the_fermi_level_percent": {"Ba 5d": 48, "Au 5d": 3, "the rest": 49}, "states_at_the_fermi_level_per_eV_per_atom_of_its_element": {"Ba 5d": 1.02, "Au 5d": 0.058, "Zn 3d": 0.005}}, "ground_state": {"method": "r²SCAN", "program": "our DFT code", "energy_above_hull_meV_per_atom": 0, "magnetic_order": "none"}, "notes_on_the_results": {"notes": ["Within 1.5 eV of the Fermi level the density of states, per eV and atom and averaged over about 0.1 eV, is highest (1.26) at +0.90 eV. It stays above half of that from +0.53 to +1.38 eV. Within 1.5 eV of the Fermi level it is lowest (0.19) at −1.05 eV.", "The rest of the states lies in shells that aren't named, such as most elements' outer s, or in no orbital, as between the atoms. At the Fermi level it is so large that the named shells are a poor description. Most metals' empty p shells aren't projected on, so their neighbours' counts and shares take in part of that weight."]}, "run_times": {"this_property": ["Our DFT code, r²SCAN single point with density of states, 2 runs (6 atoms, 324 k-points, 2,048-point k-mesh for the density of states): 29 to 31 s each on 4 vCPUs (AMD EPYC).", "Of these, the runs added for the analysis of the shells (methods run: r²SCAN) used 1.9 vCPU-minutes.", "Of these, the runs added for the analysis of the Fermi level (methods run: r²SCAN) used 2.1 vCPU-minutes.", "A calculation may also rest on runs that weren't added for it."]}}